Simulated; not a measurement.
{"formula": "YBiMoO6", "space_group": "P-31c", "property": "relaxed structure and formation energy", "method": {"name": "r²SCAN", "program": "dft", "known_error": "On oxides and halides in our tests, it missed measured formation enthalpies by 0.07 eV per atom and volumes by 1% on average. Its competing phases and elements may have used any of our builds. Put on one zero, their energies agreed within 0.13 meV per atom in nine of ten, but about one magnetic run in fifty ended in another state."}, "notes": ["A learned potential took the relaxation's first steps, and DFT finished it. No distortion of lower symmetry was looked for, except any that an order of spins or orbitals brings, so the crystal may be unstable against one.", "The values with spin–orbit coupling rest on a further run, with no atom moved. All the others leave it out. In our tests on four compounds of Pb, formation energies lay 0.12 eV per atom below measured enthalpies on average without the coupling, and 0.03 below with it.", "The hull is built from a list of measured and predicted phases of these elements, in the same method. Most of those were relaxed by a learned potential and then loosely by DFT, which in a few left the potential's cell as it was.", "In our tests the cohesive energies of 22 transition metals missed by 0.4 eV per atom on average, and a compound carries its elements' errors in proportion.", "Without spin–orbit coupling, which lowers free atoms of Tl, Pb, Bi and Po, the cohesive energy is too high.", "Our list of phases has no other structure of this formula, so none was compared.", "The gap in r²SCAN is typically 20 to 30% too narrow, by our tests.", "With spin–orbit coupling a gap in r²SCAN is usually too narrow, so it needn't be nearer the real one than the gap without."], "values": {"formation_energy_eV_per_atom": -2.336, "energy_above_hull_meV_per_atom": 144, "cohesive_energy_eV_per_atom": 5.57, "band_gap_eV": 1.19, "gap_is_direct": false, "least_direct_gap_eV": 1.74, "density_g_per_cm3": 6.46, "volume_Å3_per_atom": 13.99, "magnetic_order": "none", "formation_energy_with_spin_orbit_eV_per_atom": -2.277, "band_gap_with_spin_orbit_eV": 1.07, "least_direct_gap_with_spin_orbit_eV": 1.53, "dimensions_of_bonding": 3, "is_polar": false, "nearest_neighbours_Å": {"Mo–O": 1.92, "Y–O": 2.24, "Bi–O": 2.38}, "neighbours": {"Y": "6 O at 2.24 Å [YO₆ octahedron, angles 73 to 99°]", "Bi": "6 O at 2.38 Å [BiO₆ octahedron, angles 87 to 93°]", "Mo": "6 O at 1.92 Å [MoO₆ octahedron]", "O": "1 Mo at 1.92 Å, 1 Y at 2.24 Å and 1 Bi at 2.38 Å"}, "shortest_distances_of_other_pairs_Å": {"Y–Mo": 3.2, "Y–Bi": 3.98, "Bi–Mo": 3.98}, "lowest_mixture_of_other_formulas": [{"formula": "YBi3Mo2O12", "space_group": "C2/c", "share_of_atoms": 0.667, "formation_energy_eV_per_atom": -2.116, "structure_is_by_analogy": true}, {"formula": "Y2MoO6", "space_group": "C2/c", "share_of_atoms": 0.333, "formation_energy_eV_per_atom": -3.21, "structure_is_from": "the Materials Project"}], "energy_above_that_mixture_meV_per_atom": 144}, "structure": {"cell": {"a": 5.536, "c": 9.488}, "sites": [["Y", "2c", "1/3", "2/3", 0.25], ["Bi", "2b", 0, 0, 0], ["Mo", "2d", "2/3", "1/3", 0.25], ["O", "12i", 0.0432, 0.38, 0.6369]], "relaxed_in": "r²SCAN", "before_relaxation": {"source": "a calculated one from the Alexandria database", "space_group": "P-31c", "cell": {"a": 5.593, "c": 9.641}, "sites": [["Y", "2c", "1/3", "2/3", 0.25], ["Bi", "2b", 0, 0, 0], ["Mo", "2d", "2/3", "1/3", 0.25], ["O", "12i", 0.0415, 0.3777, 0.637]]}}, "notes_on_the_results": {"notes": ["Through its 6 O, Y shares edges with 3 Mo, and corners with 6 Bi. Through its 6 O, Bi shares corners with 6 Y and 6 Mo. Through its 6 O, Mo shares edges with 3 Y, and corners with 6 Bi.", "The formation energy is relative to hcp Y (ferromagnetic in r²SCAN, unlike the real metal; the moments lower that metal by about 40 meV per Y atom), rhombohedral Bi, bcc Mo and O₂ molecules.", "No moments survive from a start with parallel spins.", "The band gap is indirect, from Γ to M. The least direct gap lies at a point near k = (0.03, 0.02, 0). Here k is in the reciprocal axes of the conventional cell."]}, "run_times": {"relaxation_and_ground_state": ["The learned potential PET-MAD, first guess at the structure, which DFT may not use (18 atoms): 13 s on 4 vCPUs (AMD EPYC).", "r²SCAN single point, 3 runs (18 atoms): from 7 s (24 k-points) to 14 s (48 k-points, spin-polarised) on 4 vCPUs (AMD EPYC), summing to 34 s.", "r²SCAN relaxation (18 atoms, 48 k-points, 5 steps): 13 s on 4 vCPUs (AMD EPYC).", "r²SCAN single point with band energies (18 atoms, 48 k-points, bands at 52 k-points): 7 s on 16 vCPUs (AMD EPYC).", "r²SCAN single point with band energies, 2 runs (18 atoms, 48 k-points): 8 s (bands at 9 k-points) and 10 s (bands at 21 k-points) on 4 vCPUs (AMD EPYC).", "r²SCAN+SOC single point with band energies, 2 runs (18 atoms, 24 k-points): 12 s (bands at 11 k-points) and 13 s (with a search for the band edges over many further k-points) on 16 vCPUs (AMD EPYC).", "Together these used 14 vCPU-minutes."]}}